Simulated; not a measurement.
{"formula": "BaNd2Ti3O10", "space_group": "P2_1/m", "property": "the electronic and static permittivities, Born charges and optical vibrations at Γ", "method": {"name": "the dielectric response, starting from the crystal as relaxed in HSE06", "program": "Our DFT code and perhaps", "run_in": "HSE06", "as_run": ["Our DFT code calculated the response to a field by perturbation theory in HSE06, for the relaxed crystal."], "by_quantity": ["birefringence: HSE06, of the electrons alone, at long wavelengths; in size", "refractive index: HSE06, of the electrons alone, at long wavelengths"], "in_general": "Perturbation theory gives the electronic permittivity and, except in most magnets, the Born charges. Where it can't take the ground state's functional, another stands in. Harmonic vibrations give the ions' part. Against measurements, r²SCAN's electronic permittivity was typically 5% off (HSE06's 2%), at worst 31% high or 66% low, and the top frequency 3%. Across 120 crystals, r²SCAN's static permittivity was typically 4% off below 20, and 21% above. Our DFT code gives the electrons' response and force constants. A repeat uses VASP. Our own scripts take slopes where runs give only forces or Berry phases, impose symmetry and sum rules, find the modes, and apply Gonze and Lee's formulas.", "caveats": ["Our PAW files hold the 4f electrons of Nd in the core, as those of a trivalent ion, so its 4f moments and levels are left out unless a method treats that shell by name."]}, "values": {"electronic_permittivity": 4.48, "static_permittivity": null, "refractive_index": 2.117, "birefringence": 0.059, "lowest_optical_vibration_at_Γ_in_cm⁻¹": null, "highest_vibration_at_Γ_without_the_longitudinal_shift_in_cm⁻¹": null, "highest_vibration_at_Γ_with_the_longitudinal_shift_in_cm⁻¹": null}, "structure": {"cell": {"a": 7.67, "b": 7.594, "c": 14.492, "beta": 97.64}, "sites": [["Ba", "2e", 0.1349, 0.25, 0.5193], ["Ba", "2e", 0.6331, 0.25, 0.547], ["Nd", "2e", 0.2314, 0.25, 0.848], ["Nd", "2e", 0.2954, 0.25, 0.1459], ["Nd", "2e", 0.714, 0.25, 0.8442], ["Nd", "2e", 0.804, 0.25, 0.1473], ["Ti", "2a", 0, 0, 0], ["Ti", "2b", 0.5, 0, 0], ["Ti", "4f", 0.0703, 0.4994, 0.2909], ["Ti", "4f", 0.4244, 0.5042, 0.7064], ["O", "2e", 0.0756, 0.25, 0.2831], ["O", "2e", 0.4176, 0.25, 0.722], ["O", "2e", 0.5599, 0.25, 0.2512], ["O", "2e", 0.5487, 0.25, 1.0288], ["O", "2e", 0.9337, 0.25, 0.9816], ["O", "2e", 0.9489, 0.25, 0.7521], ["O", "4f", 0.052, 0.0427, 0.1306], ["O", "4f", 0.0894, 0.5377, 0.4106], ["O", "4f", 0.1875, 0.5074, 0.7472], ["O", "4f", 0.2464, 0.0547, 0.9871], ["O", "4f", 0.3179, 0.5115, 0.2714], ["O", "4f", 0.3859, -0.0038, 0.5856], ["O", "4f", 0.4931, 0.4601, 0.8703]], "relaxed_in": "HSE06", "starting_structure": "a calculated one from the Materials Project"}, "notes_on_the_results": {"notes": ["Our DFT code calculated the response to a field by perturbation theory in HSE06, for the relaxed crystal.", "Electronic permittivity ε∞, with the ions held: 4.59 along b, and from 4.34 to 4.51 in the plane of a and c, with a mean of 4.48. Well below the gap and above the vibrations, the mean gives a refractive index of 2.117, and the birefringence is 0.059.", "Born charges in e, as means over directions, with their range over an element's sites: Ba +2.95 to +2.96, Nd +3.86 to +3.95, Ti +5.22 to +5.83, O −2.90 to −2.39.", "The run for the vibrations at Γ was stopped at our time limit, so neither they nor the static permittivity are given."]}, "run_times": {"this_calculation": ["Our DFT code, HSE06 DFPT Γ-point phonons with their ground state, unfinished (64 atoms, 9 k-points): 10 h on 32 vCPUs (Intel Xeon).", "Our DFT code, HSE06 single point (64 atoms, 9 k-points): 19 min on 16 vCPUs (Intel Xeon).", "Our DFT code, HSE06 DFPT permittivity and Born charges with their ground state (64 atoms, 9 k-points): 26 min on 32 vCPUs (AMD EPYC).", "Together these used 339 vCPU-hours."]}}